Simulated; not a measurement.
{"formula": "HgGa4As4Se", "space_group": "R3m", "property": "point defect", "of": {"defect": "C on As's site", "site": ["As", "3a", 0, 0, 0.8457]}, "method": {"name": "HSE06 supercell at one k-point, with the atoms held where r²SCAN+rVV10 left them after a search in PBEsol, and corrected for its size", "program": "VASP 6.6.1, with our DFT code for the band gap and the permittivities, and pydefect 0.10.1 for the correction"}, "notes": ["Only the nearest neighbours are listed, so longer bonds may be left out.", "A shallow level's depth isn't the hybrid's own, since the model takes its mass and permittivity from the study in r²SCAN.", "The remaining notes are on the crystal's structure and ground state.", "Without spin–orbit coupling, a narrow gap in r²SCAN+rVV10 of a compound of Sb, Te, Hg or Tl can be too wide as well as too narrow.", "With spin–orbit coupling a gap in r²SCAN+rVV10 is usually too narrow, so it needn't be nearer the real one than the gap without."], "caution": "Some of these results are doubtful; see the notes after them.", "values": {"host_band_gap_eV": 0.98, "stable_charges": [0, -1], "transition_levels": [{"charges": "0/-1", "above_valence_band_eV": 0.02, "below_conduction_band_eV": 0.96, "kind": "shallow acceptor"}]}, "structure": {"cell": {"a": 4.026, "c": 50.365}, "sites": [["Hg", "3a", 0, 0, 0], ["Ga", "3a", 0, 0, 0.1949], ["Ga", "3a", 0, 0, 0.3992], ["Ga", "3a", 0, 0, 0.5925], ["Ga", "3a", 0, 0, 0.7971], ["As", "3a", 0, 0, 0.0503], ["As", "3a", 0, 0, 0.2436], ["As", "3a", 0, 0, 0.4479], ["As", "3a", 0, 0, 0.8457], ["Se", "3a", 0, 0, 0.6402]], "relaxed_in": "r²SCAN+rVV10", "starting_structure": "a calculated one, made by putting other elements into a structure from the Materials Project or the Crystallography Open Database and relaxing it with the learned potential PET-OMat"}, "ground_state": {"method": "r²SCAN+rVV10", "program": "our DFT code", "energy_above_hull_meV_per_atom": 17, "magnetic_order": "none"}, "notes_on_the_results": {"notes": ["Charges from +1 to −1 were calculated, in a supercell of 70 atoms whose images lie 10.7 Å apart. There, at one mean-value k-point, away from Γ, VASP relaxed ten defect structures with PBEsol, and then, with r²SCAN+rVV10, the best at each charge that the defect held. A relaxation stops, often at its first step in the second functional, once it is predicted to gain under 4 meV more in the first or 8 meV in the second, and that gain is counted. One that runs out of steps may have up to 50 meV left. The size correction (after Kumagai and Oba) uses a static permittivity of 14.7 to 15.8 by axis. Of three sites it is on the one that is lowest at a charge of −1, by 0.03 and 0.21 eV in PBEsol. Its other charges were started only there, and on another site its levels may differ. Of the four sites that As has, only three were calculated.", "VASP then ran HSE06 on two of the defect's structures and on the perfect cell, with the atoms held. Those are the states that were stable in r²SCAN or might become so, and the hybrid hasn't tested any other charge. The valence-band top is the perfect cell's highest level, moved by r²SCAN's step from its k-point to the true top, and the gap of 1.0 eV is HSE06's by our DFT code. These values leave out spin–orbit coupling, which narrows the ground state's gap by 0.11 eV.", "As the Fermi level rises through the gap, the defect's charge goes from 0 to −1. (0/−1) is shallow: no deeper state of its hole was found, and a hydrogen-like model with a calculated band mass of 0.42 free-electron masses binds it by roughly 0.024 eV. No positive state was found to be stable in the gap.", "Counting from the valence-band top, the study from r²SCAN+rVV10's energies, in the same gap, has (0/−1) shallow, about 0.024 eV from the valence-band top by a hydrogen-like model.", "At a charge of −1, it has 4 Ga at 2.05 Å, where As had 4 Ga at 2.46 Å.", "In HSE06 some of the charge is in a band at a charge of 0, so that state is left out.", "These further numbers aren't settled. A state at a charge of 0 isn't counted, since some of the charge is in a band. If it is counted, then by HSE06's own states, at 0 and −1, (0/−1) lies 0.01 eV inside the valence band. The energy of so spread a hole depends on the cell. At its one k-point, the perfect crystal's highest filled level lies 0.18 eV below the valence-band top, and the hole gains up to 0.08 eV by exchange with itself."], "on_the_method": {"known_error": "Only two deep acceptors' levels were checked, which were 0.06 and 0.13 eV deeper than measured."}}, "run_times": {"this_property": ["Our DFT code, r²SCAN single point, 2 runs (10 atoms): 11 s (49 k-points) and 15 s (196 k-points) on 4 vCPUs (AMD EPYC).", "Our DFT code, r²SCAN single point with band energies (10 atoms, 121 k-points, bands at 88 k-points): 20 s on 16 vCPUs (AMD EPYC).", "Our DFT code, r²SCAN single point with band energies (10 atoms, 121 k-points, bands at 3 k-points): 15 s on 4 vCPUs (AMD EPYC).", "Our DFT code, HSE06 single point (10 atoms, 100 k-points): 1.9 min on 16 vCPUs (AMD EPYC).", "Our DFT code, r²SCAN single point with band energies (10 atoms, 100 k-points, bands at 4 k-points): 12 s on 4 vCPUs (AMD EPYC).", "Our DFT code, r²SCAN DFPT Γ-point phonons, permittivity and Born charges with their ground state (10 atoms, 196 k-points, further k-points of its own for the field's response): 3.1 min on 16 vCPUs (AMD EPYC).", "pydefect, finite-size charge corrections, 10 runs: 2 to 3 s each on 4 vCPUs (AMD EPYC), summing to 22 s.", "Its runs, timed or not, include those on the perfect crystal, and the semilocal search for the defect's structures."]}}